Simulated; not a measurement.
{"formula": "NaBiO3", "space_group": "R-3", "property": "the gap in a hybrid whose exact exchange follows the crystal's screening at every distance", "method": {"name": "a range-separated dielectric-dependent hybrid, starting from the crystal as relaxed in r²SCAN", "program": "dft", "run_in": "DD-RSH-CAM with spin–orbit coupling", "in_general": "DD-RSH-CAM (Chen et al., 2018, Phys. Rev. Materials 2, 073803) has full exact exchange at short range, and at long range a share 1/ε∞, by r²SCAN. Elements beyond Ni bring spin–orbit coupling, except beside some lanthanides. Zero-point motion is omitted. On 37 semiconductors without O or Cu, at measured cells, its mean error was 0.16 eV, and plain HSE06's 0.22. Many oxides' gaps are 0.5 to 1 eV too wide. The DFT code gives the permittivity, the screening and the levels. Our own scripts fit the range, and find the band edges, taking levels between the k-mesh's points from a like hybrid of shorter range."}, "notes": ["The DFT code calculated the crystal as relaxed in r²SCAN, with no atom moved, and made its orbitals self-consistent in the dielectric-dependent hybrid DD-RSH-CAM. Here its share of exact exchange falls from 100% at short range to 24.9% at long range, and the rest is PBE's. The share is half way down when two electrons are 0.37 Å apart."], "values": {"band_gap_by_DD-RSH-CAM_in_eV": 3.87, "excess_of_the_least_direct_gap_over_the_band_gap_by_DD-RSH-CAM_in_eV": 0.08, "electronic_permittivity_by_r²SCAN": 4.01, "inverse_range_of_the_screening_in_Å⁻¹": 1.29}, "structure": {"cell": {"a": 5.586, "c": 15.893}, "sites": [["Na", "6c", 0, 0, 0.1388], ["Bi", "6c", 0, 0, 0.3433], ["O", "18f", 0.0169, 0.3869, 0.9254]], "relaxed_in": "r²SCAN", "starting_structure": "a measured one from the Crystallography Open Database"}, "notes_on_the_results": {"notes": ["The share at long range is the inverse of the electronic permittivity, which by perturbation theory in r²SCAN is 4.01, the mean of the principal values 3.06, 4.49 and 4.49.", "The inverse range, μ = 1.29 Å⁻¹, is fitted to the screening, as calculated at 592 wavevectors in the random-phase approximation on r²SCAN's bands.", "Band gap in DD-RSH-CAM, with spin–orbit coupling: 3.87 eV, indirect, from a point near k = (0.25, 0.25, 0) to Γ. The least direct gap is 3.96 eV, at Γ. Without the coupling the band gap is the same. Here k is in the reciprocal axes of the conventional cell."]}, "run_times": {"this_calculation": ["r²SCAN DFPT permittivity and Born charges with their ground state (10 atoms, 100 k-points, 100-point k-mesh for the density and further k-points of its own for the field's response): 8 s on 16 vCPUs (AMD EPYC).", "RPA@r²SCAN dielectric matrix at one q-point with its ground state (10 atoms, 4 k-points, 1,285 empty bands, 150 eV screening cutoff): 10 s on 16 vCPUs (Intel Xeon).", "DD-RSH-CAM single point (10 atoms, 4×4×4 k-mesh): 14 s on 16 vCPUs (AMD EPYC).", "DD-RSH-CAM's screened stand-in single point with band energies (10 atoms, 4×4×4 k-mesh, bands at 2 k-points): 25 s on 16 vCPUs (AMD EPYC).", "r²SCAN+SOC single point with band energies (10 atoms, 50 k-points, with a search for the band edges over many further k-points): 5 s on 16 vCPUs (AMD EPYC).", "DD-RSH-CAM+SOC single point (10 atoms, 4×4×4 k-mesh): 62 s on 16 vCPUs (AMD EPYC).", "DD-RSH-CAM's screened stand-in+SOC single point with band energies (10 atoms, 4×4×4 k-mesh, bands at 1 k-point): 97 s on 16 vCPUs (AMD EPYC).", "Together these used 59 vCPU-minutes."]}}